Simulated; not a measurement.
{"formula": "BaS", "space_group": "Fm-3m", "property": "the band gap in LAK, TASK, mTASK or HLE17, semilocal stand-ins for a hybrid", "method": {"name": "a meta-GGA made for gaps, starting from the crystal as relaxed in r²SCAN+rVV10", "program": "VASP 6.6.1", "settings": {"functional": "mTASK"}, "run_in": "mTASK", "in_general": "Each meta-GGA is self-consistent on the ground state's structure and magnetic order, without spin–orbit coupling. In our tests against measured gaps, mean errors for s–p semiconductors and wide-gap insulators were: TASK +0.1 and −0.5 eV, mTASK +0.4 and +0.5, LAK −0.2 and −2.4, HLE17 −0.3 and −1.7, and r²SCAN −0.6 and −2.5. All were low for oxides with empty d shells, and TASK averaged −0.7 in oxides and fluorides. VASP gives the levels, and our own scripts find the band edges. Any check in GPAW calls Libxc through a wrapper of our own for LAK and HLE17, and makes some of its PAW files afresh."}, "values": {"band_gap_in_mTASK_in_eV": 4.27, "excess_of_the_least_direct_gap_over_the_band_gap_in_mTASK_in_eV": 0.07}, "structure": {"cell": {"a": 6.392}, "sites": [["Ba", "4a", 0, 0, 0], ["S", "4b", 0.5, 0.5, 0.5]], "relaxed_in": "r²SCAN+rVV10", "starting_structure": "a measured one from the Crystallography Open Database"}, "notes_on_the_results": {"notes": ["Band gap in mTASK, by VASP, on the structure that r²SCAN+rVV10 gave: 4.27 eV, indirect, from Γ to X. The least direct gap is 4.34 eV, at X.", "Band gap in r²SCAN+rVV10 itself, by our DFT code in the ground state: 2.50 eV, indirect, from Γ to X."]}, "run_times": {"this_calculation": ["VASP, mTASK ground state and band-edge search (2 atoms, 5×5×5 k-mesh): 56 s on 16 vCPUs (AMD EPYC)."]}}